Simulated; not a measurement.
{"material": "amorphous Nd₂O₃ on InP", "family": "amorphous insulators on silicon, germanium and other cubic channels", "design": {"channel": "InP", "host": "Nd", "guest": null, "share": 0.4, "nitrogen": 0}, "what": "one periodic stack of amorphous Nd₂O₃ and InP(001), with two interfaces", "formula": "In48Nd52O90P40", "method": "A stack is periodic, with two abrupt interfaces on InP(001), and has no native oxide, interlayer, hydrogen or fixed charge. Both of the channel's faces end in In. The insulator has just enough extra anions to take the electrons of the faces' cut bonds. The insulator was melted and quenched between the faces by the learned potential PET-MAD, with every mass set to 25 u, under restraints that keep the channel whole, its back bonds free of anions, the anions apart and the film unpolarised. Then r²SCAN relaxed it for up to about eight steps at one k-point, with the channel's inner planes held, and lined up the two sides by the potentials at their atoms. The insulator's edges are medians over 6 cells of the glass alone, which PET-MAD quenched and r²SCAN relaxed. They are from PBE0 with 1/ε∞ of exact exchange, in one snapshot of PET-MAD's zero-point and 300 K vibrations. The channel's edges are HSE06's at r²SCAN's lattice, with the valence edge raised as spin–orbit coupling raises r²SCAN's. The code is our DFT code, but for the channel's lattice and spin–orbit shift and the glass's ε∞, which are VASP's.", "check_against_measurements": {"summary": "This method failed its check, against internal photoemission from one group on 12 channels and photoemission from seven groups on silicon. Between channels, a change in the insulator's conduction edge over the channel's valence edge was 0.68 eV off (root mean square), where 0.5 was allowed and predicting no change gives 0.70. A change of insulator was 0.69 eV off for electrons, against 0.64, and 0.87 for holes, against 0.92. Without silica, both were about twice as far off as predicting no change. Against internal photoemission, the conduction edges of insulators other than silica lay 0.5 eV too low on silicon, on average, and 0.5 eV too high on germanium. Barriers for holes were 0.7 eV too high on average, and Al₂O₃'s and HfO₂'s on silicon 0.9 to 2.3 eV too high. Nine of the alloy channels weren't compared, SiGe among them. The channel's gap, which the barrier for electrons subtracts, is unchecked, as are the density, the permittivity and the bonds.", "properties": {}}, "known_limit": "Where our DFT code holds a lanthanide's 4f shell in the core, it uses pslibrary's PAW files with an added f projector. That projector was set by agreement with VASP, so a repeat in VASP isn't wholly independent.", "caveats": ["The potential feels no long-range field, and it sets where the ions near the interface end up, and so the interface's dipole. Melting eight pairs again in r²SCAN moved their mean barriers by up to 0.7 eV, and the standard errors leave that out.", "A stack has a gap if r²SCAN gives it over 0.3 eV at its one k-point. The others are averaged in, and the mean is unsound if they are the majority.", "The learned potential treated Nd as La. DFT has Nd with its 4f shell in the core, so the edges leave out any 4f levels.", "By our own rule, a cell is partly crystallised if its cations' strongest Bragg peak is over half a perfect crystal's. Glassy ones have 0.15 to 0.4 of it, and some lie between.", "The hybrid's gaps of these glasses can miss those of real films by about 2 eV either way. Silica's is 9.9 eV against a measured 8.9 (Afanas'ev and Stesmans, 2000)."], "this_stack": {"electron_barrier_ev": 2.191, "hole_barrier_ev": 1.432, "r2scan_gap_at_one_k_point_ev": 1.695}, "mean_of_all_stacks": {"electron_barrier_ev": 2.23, "hole_barrier_ev": 1.393, "percent_with_a_gap": 100.0}, "partly_crystallised": false, "strongest_bragg_peak_of_the_cations": 0.268, "mean_atom_of_the_channel_faces": {"bonds_to_insulator_anions": 2.062, "bonds_to_insulator_cations": 0.0, "bonds_along_the_face": 0.0, "share_with_under_four_bonds": 0.125}, "largest_force_left_ev_angstrom": 0.344, "quench_ps": 13.8, "structure_from_learned_potential": {"lattice_angstrom": [[11.81, 0.0, 0.0], [0.0, 11.81, 0.0], [0.0, 0.0, 35.087]], "sites_fractional": [["In", 0.9352, 0.9638, 0.4329], ["In", 0.2717, 0.2717, 0.4199], ["In", 0.0346, 0.5342, 0.4242], ["In", 0.2582, 0.7628, 0.4135], ["In", 0.4875, 0.9772, 0.414], ["In", 0.6868, 0.2041, 0.4108], ["In", 0.4932, 0.5283, 0.4354], ["In", 0.7332, 0.7371, 0.4127], ["P", 0.1259, 0.3791, 0.3799], ["P", 0.3717, 0.1242, 0.3783], ["P", 0.1046, 0.8862, 0.3844], ["P", 0.3808, 0.6232, 0.3788], ["P", 0.6091, 0.3847, 0.3847], ["P", 0.8685, 0.1191, 0.3848], ["P", 0.6213, 0.87, 0.3726], ["P", 0.8824, 0.6187, 0.3804], ["In", 0.0007, 0.2516, 0.3383], ["In", 0.2416, 0.9991, 0.3377], ["In", 0.0005, 0.7511, 0.3374], ["In", 0.2508, 0.4995, 0.3367], ["In", 0.4981, 0.2523, 0.3366], ["In", 0.7523, 0.0007, 0.3353], ["In", 0.4942, 0.7436, 0.3338], ["In", 0.7481, 0.4935, 0.3387], ["P", 0.125, 0.125, 0.2945], ["P", 0.375, 0.375, 0.2945], ["P", 0.125, 0.625, 0.2945], ["P", 0.375, 0.875, 0.2945], ["P", 0.625, 0.125, 0.2945], ["P", 0.875, 0.375, 0.2945], ["P", 0.625, 0.625, 0.2945], ["P", 0.875, 0.875, 0.2945], ["In", 0.0, 0.0, 0.2524], ["In", 0.25, 0.25, 0.2524], ["In", 0.0, 0.5, 0.2524], ["In", 0.25, 0.75, 0.2524], ["In", 0.5, 0.0, 0.2524], ["In", 0.75, 0.25, 0.2524], ["In", 0.5, 0.5, 0.2524], ["In", 0.75, 0.75, 0.2524], ["P", 0.125, 0.375, 0.2104], ["P", 0.375, 0.125, 0.2104], ["P", 0.125, 0.875, 0.2104], ["P", 0.375, 0.625, 0.2104], ["P", 0.625, 0.375, 0.2104], ["P", 0.875, 0.125, 0.2104], ["P", 0.625, 0.875, 0.2104], ["P", 0.875, 0.625, 0.2104], ["In", 0.0, 0.25, 0.1683], ["In", 0.25, 0.0, 0.1683], ["In", 0.0, 0.75, 0.1683], ["In", 0.25, 0.5, 0.1683], ["In", 0.5, 0.25, 0.1683], ["In", 0.75, 0.0, 0.1683], ["In", 0.5, 0.75, 0.1683], ["In", 0.75, 0.5, 0.1683], ["P", 0.125, 0.125, 0.1262], ["P", 0.375, 0.375, 0.1262], ["P", 0.125, 0.625, 0.1262], ["P", 0.375, 0.875, 0.1262], ["P", 0.625, 0.125, 0.1262], ["P", 0.875, 0.375, 0.1262], ["P", 0.625, 0.625, 0.1262], ["P", 0.875, 0.875, 0.1262], ["In", 0.0071, 0.9951, 0.0834], ["In", 0.2553, 0.2445, 0.0848], ["In", 0.0094, 0.4913, 0.0847], ["In", 0.255, 0.7443, 0.0851], ["In", 0.5032, 0.9983, 0.0843], ["In", 0.7546, 0.2471, 0.0834], ["In", 0.5047, 0.4966, 0.0826], ["In", 0.7598, 0.7411, 0.0844], ["P", 0.1295, 0.3617, 0.0415], ["P", 0.3862, 0.131, 0.0405], ["P", 0.1409, 0.8719, 0.0398], ["P", 0.3694, 0.6152, 0.042], ["P", 0.6345, 0.3712, 0.0368], ["P", 0.8981, 0.1355, 0.0413], ["P", 0.6294, 0.8634, 0.0423], ["P", 0.897, 0.623, 0.0417], ["In", 0.0305, 0.2556, 0.986], ["In", 0.2821, 0.988, 0.9997], ["In", 0.0435, 0.7227, 0.9982], ["In", 0.2548, 0.4709, 0.9955], ["In", 0.4866, 0.2695, 0.9936], ["In", 0.7525, 0.0126, 0.0137], ["In", 0.4806, 0.7569, 0.0029], ["In", 0.7889, 0.4845, 0.0009], ["Nd", 0.0364, 0.4789, 0.9202], ["O", 0.0574, 0.9773, 0.633], ["O", 0.7639, 0.7743, 0.63], ["O", 0.1576, 0.652, 0.4478], ["Nd", 0.823, 0.1968, 0.7628], ["Nd", 0.4081, 0.7696, 0.5086], ["O", 0.7157, 0.1162, 0.8825], ["O", 0.4707, 0.6745, 0.9522], ["Nd", 0.5079, 0.1559, 0.5982], ["O", 0.6807, 0.3627, 0.8992], ["Nd", 0.1766, 0.6753, 0.5929], ["O", 0.9423, 0.3348, 0.8854], ["Nd", 0.8046, 0.7245, 0.9165], ["O", 0.3978, 0.3251, 0.6443], ["O", 0.3419, 0.152, 0.558], ["O", 0.3659, 0.3182, 0.7473], ["O", 0.6955, 0.8207, 0.8034], ["O", 0.9714, 0.8034, 0.9521], ["O", 0.2227, 0.1812, 0.4679], ["O", 0.8942, 0.2884, 0.532], ["Nd", 0.5539, 0.5055, 0.5643], ["Nd", 0.7988, 0.4585, 0.8539], ["Nd", 0.3435, 0.7299, 0.7695], ["Nd", 0.8075, 0.2237, 0.93], ["Nd", 0.6954, 0.0534, 0.6734], ["O", 0.1834, 0.3309, 0.8079], ["O", 0.6794, 0.605, 0.881], ["O", 0.8939, 0.3504, 0.8018], ["O", 0.0085, 0.4485, 0.7221], ["O", 0.9771, 0.1339, 0.9453], ["O", 0.6935, 0.5316, 0.7993], ["O", 0.849, 0.3913, 0.6328], ["O", 0.1535, 0.371, 0.5369], ["O", 0.4424, 0.5676, 0.7976], ["O", 0.6823, 0.0969, 0.558], ["Nd", 0.244, 0.4962, 0.4915], ["O", 0.4108, 0.8956, 0.973], ["O", 0.4436, 0.06, 0.8757], ["Nd", 0.3465, 0.2156, 0.8054], ["O", 0.3759, 0.8701, 0.445], ["Nd", 0.7517, 0.6981, 0.5069], ["O", 0.0155, 0.5474, 0.5925], ["O", 0.5389, 0.2644, 0.8065], ["O", 0.0081, 0.8742, 0.7217], ["O", 0.5937, 0.3217, 0.5705], ["O", 0.1561, 0.6049, 0.9679], ["Nd", 0.1473, 0.9898, 0.7537], ["O", 0.4832, 0.1864, 0.9413], ["O", 0.763, 0.5465, 0.552], ["O", 0.8673, 0.1202, 0.7048], ["O", 0.1719, 0.1392, 0.7115], ["Nd", 0.019, 0.1447, 0.6631], ["O", 0.5167, 0.9434, 0.5158], ["O", 0.3332, 0.034, 0.7837], ["O", 0.5045, 0.0499, 0.7094], ["O", 0.1555, 0.3399, 0.9493], ["O", 0.645, 0.2167, 0.6446], ["Nd", 0.9286, 0.8528, 0.6613], ["O", 0.2222, 0.6731, 0.528], ["O", 0.0179, 0.6816, 0.662], ["Nd", 0.0845, 0.7966, 0.5024], ["O", 0.398, 0.4054, 0.9684], ["Nd", 0.25, 0.3191, 0.5904], ["O", 0.261, 0.9224, 0.5214], ["O", 0.2476, 0.8275, 0.7195], ["O", 0.7683, 0.8641, 0.5432], ["Nd", 0.6905, 0.0082, 0.5031], ["O", 0.7206, 0.3535, 0.7355], ["Nd", 0.303, 0.4941, 0.8402], ["Nd", 0.2923, 0.6925, 0.9208], ["Nd", 0.2998, 0.9456, 0.8467], ["O", 0.9427, 0.6612, 0.5031], ["O", 0.8042, 0.854, 0.4521], ["Nd", 0.3941, 0.8882, 0.6696], ["O", 0.1705, 0.5805, 0.8795], ["O", 0.4194, 0.597, 0.8811], ["O", 0.1792, 0.835, 0.8025], ["Nd", 0.6378, 0.703, 0.6912], ["Nd", 0.0304, 0.4668, 0.6567], ["O", 0.2202, 0.5348, 0.689], ["Nd", 0.9267, 0.9805, 0.5709], ["Nd", 0.0354, 0.2312, 0.8351], ["O", 0.3288, 0.5122, 0.5934], ["O", 0.4403, 0.8302, 0.8166], ["O", 0.5639, 0.7035, 0.5453], ["O", 0.049, 0.4366, 0.4719], ["Nd", 0.8195, 0.5909, 0.6147], ["O", 0.1992, 0.5826, 0.7788], ["O", 0.1878, 0.8315, 0.8887], ["Nd", 0.68, 0.3957, 0.6716], ["Nd", 0.0972, 0.6928, 0.7244], ["Nd", 0.055, 0.9609, 0.9199], ["O", 0.5955, 0.0945, 0.4456], ["O", 0.0597, 0.8311, 0.5663], ["Nd", 0.538, 0.9579, 0.7684], ["Nd", 0.055, 0.7256, 0.8405], ["Nd", 0.3955, 0.5237, 0.657], ["O", 0.5369, 0.518, 0.7043], ["O", 0.1204, 0.3022, 0.6389], ["Nd", 0.6145, 0.8357, 0.5916], ["O", 0.7893, 0.5676, 0.6908], ["O", 0.3633, 0.3988, 0.4461], ["Nd", 0.3595, 0.1866, 0.6913], ["Nd", 0.7775, 0.2528, 0.5844], ["O", 0.7605, 0.8678, 0.7066], ["O", 0.5599, 0.9821, 0.6288], ["O", 0.6697, 0.862, 0.8952], ["Nd", 0.9616, 0.4767, 0.5315], ["O", 0.6392, 0.6367, 0.4499], ["O", 0.7215, 0.0397, 0.7825], ["O", 0.5051, 0.741, 0.6468], ["O", 0.9756, 0.004, 0.4889], ["Nd", 0.5475, 0.4246, 0.7654], ["O", 0.9013, 0.3788, 0.9696], ["O", 0.1829, 0.1157, 0.8651], ["O", 0.7004, 0.0711, 0.9632], ["O", 0.727, 0.5875, 0.9586], ["O", 0.9317, 0.8657, 0.8692], ["O", 0.3341, 0.0689, 0.6386], ["Nd", 0.5495, 0.9909, 0.9292], ["Nd", 0.5799, 0.6834, 0.832], ["O", 0.8478, 0.0749, 0.623], ["Nd", 0.2839, 0.2083, 0.9173], ["O", 0.0718, 0.1089, 0.5614], ["Nd", 0.5573, 0.2332, 0.8706], ["Nd", 0.5587, 0.5209, 0.9271], ["O", 0.215, 0.0448, 0.9494], ["Nd", 0.1875, 0.4142, 0.7455], ["O", 0.2862, 0.819, 0.616], ["Nd", 0.8489, 0.8758, 0.7626], ["Nd", 0.0548, 0.203, 0.5049], ["Nd", 0.8486, 0.514, 0.7542], ["Nd", 0.7655, 0.9589, 0.8485], ["O", 0.9825, 0.0838, 0.7912], ["O", 0.4258, 0.5821, 0.4881], ["O", 0.9454, 0.6923, 0.7742], ["O", 0.499, 0.8018, 0.7311], ["O", 0.6234, 0.534, 0.6236], ["O", 0.3677, 0.3194, 0.8676], ["Nd", 0.2185, 0.9872, 0.5887], ["O", 0.9234, 0.5985, 0.8804], ["Nd", 0.3583, 0.0687, 0.499]]}, "structure_after_r2scan": {"lattice_angstrom": [[11.81, 0.0, 0.0], [0.0, 11.81, 0.0], [0.0, 0.0, 35.087]], "sites_fractional": [["In", 0.9322, 0.9655, 0.4343], ["In", 0.2687, 0.2692, 0.4246], ["In", 0.0272, 0.5332, 0.4254], ["In", 0.2477, 0.7536, 0.4132], ["In", 0.492, 0.9705, 0.4316], ["In", 0.7002, 0.2147, 0.4085], ["In", 0.4851, 0.5342, 0.4416], ["In", 0.7297, 0.7378, 0.4158], ["P", 0.1244, 0.3773, 0.382], ["P", 0.3782, 0.1174, 0.3862], ["P", 0.1015, 0.8857, 0.3845], ["P", 0.3805, 0.6192, 0.3802], ["P", 0.6057, 0.3884, 0.385], ["P", 0.8728, 0.1167, 0.3827], ["P", 0.6116, 0.875, 0.3785], ["P", 0.8772, 0.6199, 0.3809], ["In", 0.0016, 0.2511, 0.339], ["In", 0.2455, 0.002, 0.3411], ["In", 0.9992, 0.7508, 0.3382], ["In", 0.25, 0.4968, 0.3383], ["In", 0.4941, 0.2481, 0.3396], ["In", 0.7463, 0.9956, 0.3374], ["In", 0.4948, 0.7459, 0.3364], ["In", 0.7457, 0.4926, 0.3392], ["P", 0.125, 0.125, 0.2945], ["P", 0.375, 0.375, 0.2945], ["P", 0.125, 0.625, 0.2945], ["P", 0.375, 0.875, 0.2945], ["P", 0.625, 0.125, 0.2945], ["P", 0.875, 0.375, 0.2945], ["P", 0.625, 0.625, 0.2945], ["P", 0.875, 0.875, 0.2945], ["In", 0.0, 0.0, 0.2524], ["In", 0.25, 0.25, 0.2524], ["In", 0.0, 0.5, 0.2524], ["In", 0.25, 0.75, 0.2524], ["In", 0.5, 0.0, 0.2524], ["In", 0.75, 0.25, 0.2524], ["In", 0.5, 0.5, 0.2524], ["In", 0.75, 0.75, 0.2524], ["P", 0.125, 0.375, 0.2104], ["P", 0.375, 0.125, 0.2104], ["P", 0.125, 0.875, 0.2104], ["P", 0.375, 0.625, 0.2104], ["P", 0.625, 0.375, 0.2104], ["P", 0.875, 0.125, 0.2104], ["P", 0.625, 0.875, 0.2104], ["P", 0.875, 0.625, 0.2104], ["In", 0.0, 0.25, 0.1683], ["In", 0.25, 0.0, 0.1683], ["In", 0.0, 0.75, 0.1683], ["In", 0.25, 0.5, 0.1683], ["In", 0.5, 0.25, 0.1683], ["In", 0.75, 0.0, 0.1683], ["In", 0.5, 0.75, 0.1683], ["In", 0.75, 0.5, 0.1683], ["P", 0.125, 0.125, 0.1262], ["P", 0.375, 0.375, 0.1262], ["P", 0.125, 0.625, 0.1262], ["P", 0.375, 0.875, 0.1262], ["P", 0.625, 0.125, 0.1262], ["P", 0.875, 0.375, 0.1262], ["P", 0.625, 0.625, 0.1262], ["P", 0.875, 0.875, 0.1262], ["In", 0.0039, 0.9967, 0.0824], ["In", 0.2497, 0.2498, 0.083], ["In", 0.0088, 0.4911, 0.0826], ["In", 0.2503, 0.7487, 0.0849], ["In", 0.501, 0.0005, 0.0827], ["In", 0.7529, 0.2494, 0.0824], ["In", 0.5052, 0.4964, 0.0821], ["In", 0.7562, 0.7452, 0.0826], ["P", 0.1247, 0.3625, 0.0365], ["P", 0.3814, 0.1346, 0.0399], ["P", 0.1341, 0.8702, 0.0386], ["P", 0.3739, 0.626, 0.0432], ["P", 0.6275, 0.3697, 0.0359], ["P", 0.8964, 0.1377, 0.0397], ["P", 0.6278, 0.8689, 0.0388], ["P", 0.8913, 0.6226, 0.0403], ["In", 0.0142, 0.2472, 0.98], ["In", 0.2694, 0.9959, 0.9992], ["In", 0.0316, 0.7257, 0.9952], ["In", 0.2602, 0.4913, 0.9991], ["In", 0.4782, 0.27, 0.9903], ["In", 0.7406, 0.03, 0.0099], ["In", 0.471, 0.7688, 0.999], ["In", 0.7759, 0.4883, 0.9991], ["Nd", 0.0172, 0.472, 0.9187], ["O", 0.0259, 0.9691, 0.6356], ["O", 0.7819, 0.7961, 0.6233], ["O", 0.1487, 0.6491, 0.4495], ["Nd", 0.8011, 0.1884, 0.7634], ["Nd", 0.3967, 0.7716, 0.509], ["O", 0.68, 0.1176, 0.8837], ["O", 0.4355, 0.6814, 0.9509], ["Nd", 0.4977, 0.1782, 0.6028], ["O", 0.6492, 0.3691, 0.898], ["Nd", 0.1685, 0.6683, 0.5919], ["O", 0.913, 0.3372, 0.8842], ["Nd", 0.7858, 0.7253, 0.9168], ["O", 0.3646, 0.3017, 0.6454], ["O", 0.3257, 0.1599, 0.5662], ["O", 0.343, 0.3153, 0.7454], ["O", 0.6599, 0.8205, 0.8087], ["O", 0.9542, 0.8034, 0.95], ["O", 0.2141, 0.1865, 0.474], ["O", 0.8835, 0.2965, 0.5354], ["Nd", 0.5413, 0.5292, 0.5701], ["Nd", 0.773, 0.4639, 0.8553], ["Nd", 0.3136, 0.7273, 0.7728], ["Nd", 0.7817, 0.2329, 0.9264], ["Nd", 0.6642, 0.0562, 0.6769], ["O", 0.1613, 0.3287, 0.8072], ["O", 0.6562, 0.6132, 0.881], ["O", 0.8655, 0.3448, 0.8025], ["O", 0.9907, 0.4639, 0.7252], ["O", 0.9392, 0.1262, 0.9422], ["O", 0.665, 0.5258, 0.8007], ["O", 0.8296, 0.4045, 0.6346], ["O", 0.1376, 0.3785, 0.5387], ["O", 0.4151, 0.5584, 0.7962], ["O", 0.6402, 0.1344, 0.5542], ["Nd", 0.231, 0.4985, 0.494], ["O", 0.4085, 0.9167, 0.9731], ["O", 0.4152, 0.0593, 0.8763], ["Nd", 0.3249, 0.2147, 0.8018], ["O", 0.3608, 0.8449, 0.4471], ["Nd", 0.743, 0.7158, 0.511], ["O", 0.0044, 0.5516, 0.5955], ["O", 0.5122, 0.2615, 0.8064], ["O", 0.9789, 0.8668, 0.7311], ["O", 0.5835, 0.3505, 0.5837], ["O", 0.1449, 0.6026, 0.966], ["Nd", 0.1149, 0.986, 0.7569], ["O", 0.4507, 0.1962, 0.9376], ["O", 0.7498, 0.564, 0.555], ["O", 0.844, 0.1147, 0.7049], ["O", 0.1476, 0.1274, 0.7126], ["Nd", 0.9933, 0.1419, 0.6629], ["O", 0.502, 0.9615, 0.4937], ["O", 0.3076, 0.0297, 0.785], ["O", 0.4833, 0.0403, 0.7123], ["O", 0.1296, 0.3221, 0.9403], ["O", 0.6207, 0.2249, 0.6536], ["Nd", 0.9102, 0.8471, 0.6692], ["O", 0.2155, 0.6733, 0.5281], ["O", 0.9862, 0.6742, 0.6692], ["Nd", 0.075, 0.7968, 0.5053], ["O", 0.3978, 0.4202, 0.9701], ["Nd", 0.2238, 0.3147, 0.593], ["O", 0.2696, 0.9197, 0.5311], ["O", 0.2179, 0.813, 0.7227], ["O", 0.7552, 0.889, 0.5433], ["Nd", 0.6812, 0.0306, 0.5053], ["O", 0.6998, 0.3499, 0.7363], ["Nd", 0.2783, 0.4864, 0.8387], ["Nd", 0.2653, 0.6824, 0.9169], ["Nd", 0.2746, 0.9418, 0.8464], ["O", 0.9324, 0.6703, 0.5087], ["O", 0.808, 0.8511, 0.4543], ["Nd", 0.3591, 0.8729, 0.6758], ["O", 0.1443, 0.5735, 0.8766], ["O", 0.3986, 0.5862, 0.8797], ["O", 0.1529, 0.8307, 0.8043], ["Nd", 0.604, 0.6933, 0.6946], ["Nd", 0.0126, 0.4684, 0.6593], ["O", 0.1983, 0.5157, 0.688], ["Nd", 0.9164, 0.9736, 0.5772], ["Nd", 0.0118, 0.2369, 0.8342], ["O", 0.3193, 0.5081, 0.5962], ["O", 0.4128, 0.8245, 0.8189], ["O", 0.5516, 0.7309, 0.547], ["O", 0.0359, 0.4459, 0.4751], ["Nd", 0.8089, 0.6018, 0.6167], ["O", 0.1758, 0.5788, 0.7794], ["O", 0.17, 0.8304, 0.8897], ["Nd", 0.6664, 0.4056, 0.6727], ["Nd", 0.0622, 0.6845, 0.7313], ["Nd", 0.0356, 0.9641, 0.9164], ["O", 0.6275, 0.1052, 0.4451], ["O", 0.058, 0.8305, 0.568], ["Nd", 0.5125, 0.9469, 0.7716], ["Nd", 0.0264, 0.7213, 0.8416], ["Nd", 0.3668, 0.4887, 0.6602], ["O", 0.5122, 0.508, 0.7042], ["O", 0.0905, 0.2994, 0.6397], ["Nd", 0.6104, 0.8418, 0.5982], ["O", 0.7619, 0.5725, 0.6984], ["O", 0.3514, 0.4059, 0.4493], ["Nd", 0.3331, 0.1677, 0.6939], ["Nd", 0.7651, 0.2644, 0.5866], ["O", 0.7301, 0.8548, 0.7081], ["O", 0.5665, 0.0074, 0.624], ["O", 0.6589, 0.8731, 0.9042], ["Nd", 0.9493, 0.4838, 0.5345], ["O", 0.6341, 0.6442, 0.455], ["O", 0.7027, 0.0303, 0.7836], ["O", 0.5029, 0.7744, 0.6488], ["O", 0.9785, 0.0103, 0.4888], ["Nd", 0.5269, 0.4177, 0.765], ["O", 0.8839, 0.3802, 0.9666], ["O", 0.1422, 0.0976, 0.8681], ["O", 0.6607, 0.1153, 0.9679], ["O", 0.7029, 0.5948, 0.9596], ["O", 0.9048, 0.8658, 0.8675], ["O", 0.309, 0.0427, 0.6454], ["Nd", 0.5323, 0.007, 0.929], ["Nd", 0.5493, 0.6703, 0.8309], ["O", 0.8385, 0.1061, 0.6182], ["Nd", 0.2573, 0.1957, 0.9132], ["O", 0.0662, 0.1029, 0.5639], ["Nd", 0.5256, 0.2382, 0.8706], ["Nd", 0.5374, 0.5316, 0.9268], ["O", 0.1819, 0.05, 0.9525], ["Nd", 0.1658, 0.4141, 0.7464], ["O", 0.2574, 0.8054, 0.6236], ["Nd", 0.8099, 0.8587, 0.7651], ["Nd", 0.0425, 0.2038, 0.5111], ["Nd", 0.8232, 0.5031, 0.7568], ["Nd", 0.7357, 0.9551, 0.852], ["O", 0.9671, 0.0988, 0.7907], ["O", 0.4206, 0.5777, 0.4954], ["O", 0.9168, 0.6826, 0.7822], ["O", 0.4707, 0.7897, 0.7355], ["O", 0.6143, 0.5671, 0.6289], ["O", 0.3365, 0.3102, 0.8635], ["Nd", 0.2016, 0.9742, 0.5946], ["O", 0.8996, 0.5962, 0.8822], ["Nd", 0.3398, 0.0785, 0.5086]]}, "definitions": "The barrier for holes is the channel's valence edge less the insulator's, and that for electrons is the insulator's conduction edge less the channel's. By our own rule, the glass's valence edge passes over one filled level for every 20 anions, which in oxides usually puts it 0.2 to 0.7 eV under the highest, and with nitrogen can put it further. Its conduction edge passes over up to as many empty levels that are spread over fewer than ten atoms.", "run_times": ["r²SCAN and HSE06 on the channel's crystal in our DFT code (8 atoms): 28 s on 16 vCPUs (AMD EPYC).", "melt, quench and vibrations of the glass with PET-MAD, 6 runs (95 atoms): 1,860 to 2,078 s each on 4 vCPUs (AMD EPYC).", "r²SCAN relaxation of the glass in our DFT code, 6 runs (95 atoms): 143 to 691 s each on 16 vCPUs (AMD EPYC, Intel Xeon).", "levels of the glass in our DFT code, once with HSE06 and twice with dielectric-dependent PBE0, 6 runs (95 atoms): 255 to 420 s each on 16 vCPUs (AMD EPYC, Intel Xeon).", "melt and quench of the insulator on the channel with PET-MAD, 10 runs (230 atoms): 624 to 1,561 s each on 16 vCPUs (AMD EPYC, Intel Xeon).", "r²SCAN relaxation of the stack in our DFT code, 10 runs (230 atoms): 299 to 681 s each on 16 vCPUs (AMD EPYC, Intel Xeon)."]}